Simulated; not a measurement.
{"formula": "SrPtSb2", "space_group": "Cmcm", "property": "Mössbauer parameters", "of": {"nucleus": "121Sb"}, "method": {"name": "r²SCAN+rVV10", "program": "dft", "known_error": "In our tests its isomer shifts missed 16 measured ones by 0.5 mm/s on average, and its quadrupole couplings missed 83 measured ones of various elements, three of them Sb's, by 10% in the median."}, "notes": ["The parameters are for atoms at rest. Velocities are for the γ ray of 37.13 keV. The coupling is eQVzz, for the ground level's tabulated quadrupole moment Q of −543 mb (Stone, IAEA, INDC(NDS)-0833, 2021). A site's number counts its element's sites in the structure's order.", "The isomer shift is against InSb, from the density at the nucleus by a straight line that is fitted to the measured shifts of 16 sites. In our tests that line put InSb itself at +0.47 mm/s, and not at zero. How well it ranks similar crystals hasn't been tested.", "Spin–orbit coupling is left out, which can move the gradients at and beside Pt and Sb. In our tests it moved some heavy elements' by next to nothing, and Bi's in Bi₂Se₃ by over half."], "structure": {"cell": {"a": 4.686, "b": 18.097, "c": 5.011}, "sites": [["Sr", "4c", 0, 0.1066, 0.25], ["Pt", "4c", 0, 0.3147, 0.25], ["Sb", "4c", 0, 0.4602, 0.25], ["Sb", "4c", 0, 0.745, 0.25]], "relaxed_in": "r²SCAN+rVV10", "starting_structure": "a calculated one, made by putting other elements into a structure from the Materials Project or the Crystallography Open Database and relaxing it with the learned potential PET-OMat"}, "values": {"sites": {"Sb1": {"isomer_shift_mm_per_s": -0.47, "quadrupole_coupling_mm_per_s": -12.92, "Vzz_1e21_V_per_m2": 29.5, "asymmetry": 0.61, "Vzz_axis": "along c"}, "Sb2": {"isomer_shift_mm_per_s": -0.12, "quadrupole_coupling_mm_per_s": 6.94, "Vzz_1e21_V_per_m2": -15.8, "asymmetry": 0.5, "Vzz_axis": "along b"}}, "mean_isomer_shift_mm_per_s": -0.3}, "ground_state": {"method": "r²SCAN+rVV10", "program": "dft", "energy_above_hull_meV_per_atom": 54, "magnetic_order": "none"}, "notes_on_the_results": {"notes": ["By Löwdin's projections, Sb1's valence shell holds 1.59 s and 3.51 p electrons, of which the p orbital along the axis of Vzz holds 0.94 electrons, and the two across it 1.29 each on average; Sb2's valence shell holds 1.62 s and 3.36 p electrons, of which the p orbital along the axis of Vzz holds 1.26 electrons, and the two across it 1.05 each on average. These counts move charge from anions to cations, so they compare only between sites with like neighbours, and to about 0.03 electron. In our tests such counts followed large changes of a gradient, but not always those of about 10%. In a few test crystals an s electron was worth about −19 mm/s of shift, and a p electron +1."]}, "run_times": {"this_property": ["r²SCAN+rVV10 single point with electric field gradients, 2 runs (8 atoms): 18 s (1,080 k-points) and 35 s (1,944 k-points) on 16 vCPUs (AMD EPYC).", "r²SCAN+rVV10 single point (8 atoms, 450 k-points): 15 s on 16 vCPUs (AMD EPYC).", "Together these used 18 vCPU-minutes."]}}